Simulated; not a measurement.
{"formula": "Zn3BeS4", "space_group": "R3m", "property": "a calculation that gave no result", "of": {"calculation": "a switching path"}, "method": {"name": "a switching path, for the crystal as relaxed in r²SCAN", "program": "The DFT code for the ground state"}, "notes": ["The remaining notes are on the crystal's structure and ground state.", "The gap in r²SCAN is typically 20 to 30% too narrow, by our tests."], "structure": {"cell": {"a": 3.722, "c": 36.596}, "sites": [["Zn", "3a", 0, 0, 0], ["Zn", "3a", 0, 0, 0.247], ["Zn", "3a", 0, 0, 0.494], ["Be", "3a", 0, 0, 0.7466], ["S", "3a", 0, 0, 0.1837], ["S", "3a", 0, 0, 0.4303], ["S", "3a", 0, 0, 0.6895], ["S", "3a", 0, 0, 0.9367]], "relaxed_in": "r²SCAN", "starting_structure": "a calculated one from the Materials Project"}, "ground_state": {"method": "r²SCAN", "program": "dft", "energy_above_hull_meV_per_atom": 37, "magnetic_order": "none"}, "notes_on_the_results": {"notes": ["The polarisation would be the change from a reference, a non-polar structure halfway to the reversed crystal, and each one that DFT was given couldn't be relaxed, or changed too far as it relaxed. The search found only far references, which take a large shear, or a shift of over 1.2 Å for some atom or 0.56 Å as a root mean square. A real crystal may well not switch by so long a route. Of three far references that were found, DFT was given only the one that a learned potential, PET-OMat, chose after relaxing each itself. No value here is the potential's."]}, "run_times": {"this_calculation": ["The learned potential PET-OMat, screening of polarisation-switching paths (8 atoms, 3 paths): 12 s on 4 vCPUs (Intel Xeon).", "r²SCAN relaxation, 2 runs (8 atoms): 18 s (50 k-points, 6 steps) and 41 s (60 k-points, 18 steps) on 4 vCPUs (Intel Xeon).", "r²SCAN relaxation (8 atoms, 256 k-points, 6 steps): 20 s on 16 vCPUs (AMD EPYC).", "Together these used 10 vCPU-minutes."]}}